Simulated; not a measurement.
{"formula": "Tl2TeI6", "space_group": "P2_1/c", "property": "relaxed structure and ground state", "method": {"name": "BLYP", "program": "dft", "in_general": "The crystal is relaxed with density functional theory in a plane-wave PAW code, using BLYP, a GGA functional, with spin. DFT starts from a learned potential's guess (PET-MAD or PET-OMat) where that lies near the starting structure, and from the starting structure too where the guess goes far. A few collinear magnetic orders are tried wherever a moment survives, and the relaxation keeps the starting symmetry unless such an order lowers it. All this is at 0 K, for perfectly ordered crystals, without zero-point energy, spin–orbit coupling, a Hubbard U or long-range dispersion forces.", "caveats": ["Spin–orbit coupling, which is left out, may narrow this gap. In our tests on 202 insulators with thallium, pooled over methods from PBE and r²SCAN to hybrids and G₀W₀, it took 0.15 eV off the gap in the median, and up to 1.0."]}, "structure": {"cell": {"a": 8.538, "b": 9.273, "c": 15.722, "beta": 121.54}, "sites": [["Tl", "4e", 0.3108, 0.0236, 0.799], ["Te", "2a", 0, 0, 0], ["I", "4e", 0.0898, 0.1215, 0.2012], ["I", "4e", 0.2778, 0.7576, 0.107], ["I", "4e", 0.3007, 0.1874, 0.0066]], "relaxed_in": "BLYP", "starting_structure": "a measured one from the Crystallography Open Database", "before_relaxation": {"space_group": "P2_1/c", "cell": {"a": 7.765, "b": 8.174, "c": 13.756, "beta": 124.2}, "sites": [["Tl", "4e", 0.2902, 0.0815, 0.7551], ["Te", "2a", 0, 0, 0], ["I", "4e", 0.1817, 0.0024, 0.2526], ["I", "4e", 0.2366, 0.7084, 0.025], ["I", "4e", 0.3555, 0.1926, 0.0439]]}}, "values": {"volume_Å3_per_atom": 58.94, "density_g_per_cm3": 4.06, "formation_energy_eV_per_atom": -0.412, "band_gap_eV": 1.63, "least_direct_gap_eV": 1.63, "magnetic_order": "none"}, "measured": ["The calculation began from the structure of COD 1533514 (Journal of Alloys and Compounds 367, 115, 2004)."], "notes_on_the_results": {"notes": ["Relaxed Tl₂TeI₆: space group P2_1/c, 18 atoms in the primitive cell, 58.94 Å³ per atom, 4.06 g/cm³", "Neighbours: Tl has 6 I at 3.63 to 3.89 Å. Te has 6 I (2 at 3.05 and 4 at 3.06 Å) [TeI₆ octahedron]. I1 has 1 Te at 3.05 Å and 2 Tl at 3.67 and 3.70 Å. I2 has 1 Te at 3.06 Å and 2 Tl at 3.63 and 3.89 Å. I3 has 1 Te at 3.06 Å and 2 Tl at 3.64 and 3.68 Å.", "DFT ends in this structure both from the starting structure and from a learned potential's guess.", "Formation energy: −0.412 eV per atom, from hcp Tl (space group P6_3/mmc), trigonal Te (space group P3_121) and solid I₂ (space group Cmce).", "Magnetism: no moments survive from a start with parallel spins.", "Band gap (BLYP): 1.63 eV, direct, at Γ. Spin–orbit coupling, which is left out, may narrow this gap. In our tests on 202 insulators with thallium, pooled over methods from PBE and r²SCAN to hybrids and G₀W₀, it took 0.15 eV off the gap in the median, and up to 1.0."]}, "run_times": {"this_calculation": ["BLYP single point, 2 runs (18 atoms, spin-polarised): 33 s (12 k-points) and 40 s (18 k-points) on 4 vCPUs (AMD EPYC).", "BLYP relaxation, 3 runs (18 atoms): from 19 s (8 k-points, 2 steps) to 2.4 min (12 k-points, 13 steps) on 4 vCPUs (AMD EPYC), summing to 4.2 min.", "BLYP relaxation, 2 runs (18 atoms, 2 steps): 9 s (12 k-points) and 20 s (36 k-points) on 16 vCPUs (Intel Xeon).", "BLYP single point with band energies (18 atoms, 12 k-points, bands at 49 k-points): 17 s on 16 vCPUs (Intel Xeon).", "BLYP single point with band energies, 2 runs (18 atoms, 12 k-points, bands at 10 k-points): 22 to 23 s each on 4 vCPUs (AMD EPYC).", "Together these used 37 vCPU-minutes."]}}